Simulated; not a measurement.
{"property": "formation energy and charge levels of a defect in a 2D semiconductor or insulator", "host": "monolayer SnSe₂ (1T)", "formula": "SnSe2", "defect": "Re on a site of Sn", "symbol": "Re_Sn", "series": ["Atoms on a site of Sn, in monolayer SnSe₂, with what is put in changing", "Monolayers with Re on the site of a cation, with the host changing"], "method": "Plane-wave PAW DFT in our DFT code, on a free-standing monolayer that repeats only in its plane, with no symmetry and no vibrations. r²SCAN+rVV10 made 63 rough relaxations in a cell of 36 sites at one k-point, from different sites, remade bonds, random moves and net spins, and from the lowest neutral shapes among 120 relaxations in a learned potential. The search had no starts from the learned potential PET-MAD. In 3,051 other cases its starts gave a neutral form over 0.1 eV (4% of a typical gap) below the other first starts' in 1.0%, and such a form of another defect in 2.4%. That test covered only neutral states. r²SCAN+rVV10 relaxed the lowest few at each charge in the main cell of 108 sites at Γ, and HSE06, which has no dispersion here, relaxed the lowest few of those, and each charge's shape at the next. r²SCAN+rVV10 also tried HSE06's lowest. rev-vdW-DF2 relaxed only r²SCAN+rVV10's lowest, or failing that HSE06's. Each of these three functionals has its own lattice, which is held. Forces were brought under 0.025 eV/Å. The charges from −2 to +2 were tried. The screened hybrid is a single point on HSE06's structure. It is r²SCAN with a share of exact exchange that follows the sheet's calculated screening, from 10% at short range to 100% at long range. Spin–orbit coupling is only in the values that name it, which are single points with any moment along the normal. Each listed charge's lowest state in the main cell was tested by our DFT code's search for lower electronic states. A charged cell is corrected to a lone defect by our own form of the dielectric-slab correction (after Komsa and others, Phys. Rev. X 4, 031044), with r²SCAN+rVV10's static polarisabilities and the far atoms' potentials.", "lab_check_and_known_error": "This kind missed its lab check for levels, sites and ionisation energies, and passed it for the type of doping. The levels were measured by tunnelling in Mo and W dichalcogenides on substrates, while these sheets are free, and are themselves uncertain by 0.1 to 0.35 eV. With spin–orbit shifts added, HSE06's one-electron levels missed 21 measured depths by 0.30 eV on average (14% of the gap, against a mark of 10%), mostly by being shallower, and ordered 87% of clearly different pairs rightly. Its charge transition levels missed 12 by 0.29 eV (15%), the screened hybrid's by 0.27 (14%), and both ordered only 55% rightly. HSE06 had the measured type of doping in 24 of 26 cases, and the site, shape or spin in 10 of 14, some of them measured on thicker crystals, and two hosts' ionisation energies missed by 3% on average. Before doubtful measurements were set aside those were 25 of 29, 10 of 15 and, for three hosts, 6%. No formation energy was checked against a measurement. In r²SCAN+rVV10, and mostly in Mo and W dichalcogenides, a cell about twice as large moved formation energies and levels by 0.02 eV on average (under 1% of the mean energy or gap), though a shallow carrier's can move by 0.2. In that functional VASP repeated 49 formation energies to 0.02 eV on average (0.7% of their mean size), and 99 levels to under 0.01 eV (0.3% of the gap). In 59 cases from across this kind, a search with three times the starts found an HSE06 state that was over 0.1 eV lower (4% of a typical gap) at 10 of 195 charges, by up to 0.85 eV, though at none in a Mo or W dichalcogenide.", "definitions": "A defect counts as named while its guests stay near their sites and no other atom leaves its own by most of a bond. Other defects of the same atoms, such as swaps, weren't searched in full. Charge transition levels are thermodynamic, between the lowest shapes and spins found at each charge, and include the weakly screened energy of charging a sheet in vacuum. Of the band gaps, only the screened hybrid's and G₀W₀'s have that energy too, so a level just beyond another method's edge (a negative depth) can be inside a free sheet's gap. The screened hybrid's depths can be a few tenths of an eV too large, as its gap is mostly wider than G₀W₀'s and lacks spin–orbit coupling. A substrate or a dielectric would narrow the gap, and make donors and acceptors shallower. A carrier spreads over the cell if its mean weight on the outer half of the atoms is over 60% of that on all. A charge that is only such a carrier isn't counted, and a method that doesn't hold a charge has no value for its levels. A defect that is positive at mid-gap acts as a donor, and one that is negative as an acceptor, while a neutral one may still be a deep trap. There two charges are given where a level lies within 0.1 eV, and a neutral defect's spread carrier counts as given up. The screening length is 2π times the in-plane polarisability. One-electron levels are Kohn–Sham eigenvalues above that method's valence band, aligned by the far atoms with no charge correction. They're among the ten bands on either side of the last filled one, less those that spread over the cell. Without spin or spin–orbit coupling each holds two electrons. HSE06's solid reservoirs have r²SCAN+rVV10's cells, which are scaled to its own minimum unless they hold layers, chains or molecules. In a limit that is rich in one of the host's elements, the monolayer sets the other's, and no further compound is considered. A method in which the monolayer is unstable against its elements has no such limits. Heights count from the bent sheet, and nearest atoms are in Å from the defect's middle, with z along the normal. Moments are Hirshfeld's. A small v is a vacancy.", "notes": ["HSE06 suits metals poorly, so its formation energies that rest on metallic Re are less sure, though the levels don't rest on that. In HSE06, r²SCAN+rVV10 and rev-vdW-DF2 that metal has a cohesion of about 6.8, 8.0 and 8.1 eV an atom.", "Re_Sn(+1) has another spin within 0.05 eV in HSE06, so its spin is undecided.", "In the screened hybrid the charge +2 isn't listed as stable, since it's the lowest only at Fermi levels where the perfect sheet itself traps carriers, or within 0.05 eV of those.", "In the screened hybrid the charge +1 is stable over less than 0.15 eV, which is within the method's error."], "host_values": {"lattice_constants_Å": {"HSE06": [3.823], "r²SCAN+rVV10": [3.815], "rev-vdW-DF2": [3.848]}, "bonds_in_HSE06_Å": {"Sn–Se": [2.7]}, "band_gap_eV": {"HSE06": 1.52, "screened hybrid": 2.36, "r²SCAN+rVV10": 1.1, "rev-vdW-DF2": 0.71, "r²SCAN+rVV10 with spin–orbit coupling": 1.08, "G₀W₀ from r²SCAN, on HSE06's structure": 2.19}, "valence_band_from_the_vacuum_eV": {"HSE06": -6.58, "screened hybrid": -7.05, "r²SCAN+rVV10": -6.34, "rev-vdW-DF2": -6.17, "r²SCAN+rVV10 with spin–orbit coupling": -6.29}, "static_screening_length_in_r²SCAN+rVV10_Å": 57.8, "carriers_trapped_by_the_perfect_sheet": {"about": "In the same cells and methods, the sheet with no defect was searched for a pair of holes or of electrons that traps itself, from joined atoms and broken bonds, and in HSE06 for a single carrier, from a few distortions. A positive depth means that they are lower trapped than in the band, and a negative one that the state is metastable. No barrier to trapping was calculated, and none of this was checked against a measurement.", "states": [{"carriers": "two holes", "structure_in_HSE06": "Of the host's atoms, these have drawn together: Se–Se from 3.82 to 2.39 Å. Of the host's atoms, these have drawn apart: Se–Sn from 2.70 to 3.85 Å (×2). The sheet bends by 0.2 Å across the cell.", "transition": "(+2/0)", "above_the_valence_band_eV": {"HSE06": -0.08, "screened hybrid": 0.24, "r²SCAN+rVV10": -0.44}}]}, "formation_energy_eV_per_formula_unit": {"HSE06": -1.22, "r²SCAN+rVV10": -1.11, "rev-vdW-DF2": -0.81}}, "formation_energy_when_neutral_eV": {"from hcp Re and α-Sn": {"HSE06": 0.59, "r²SCAN+rVV10": 0.95, "rev-vdW-DF2": 0.98}, "on the two limits": "They are lower bounds, since a guest's own compounds with the host's elements may form first, which can raise them by several eV.", "Sn-rich, with Re from hcp Re": {"HSE06": 0.59, "r²SCAN+rVV10": 0.95, "rev-vdW-DF2": 0.98}, "Se-rich, with Re from hcp Re": {"HSE06": -0.63, "r²SCAN+rVV10": -0.17, "rev-vdW-DF2": 0.17}}, "charge_with_the_Fermi_level_at_mid_gap": {"HSE06": "0", "screened hybrid": "0", "r²SCAN+rVV10": "0", "rev-vdW-DF2": "0"}, "charges_stable_within_the_gap": {"HSE06": [0, -1], "screened hybrid": [1, 0, -1]}, "charge_transition_levels": [{"transition": "(+2/+1)", "from_the_vacuum_eV": {"HSE06": -6.9, "screened hybrid": -7.02, "r²SCAN+rVV10": -6.88, "rev-vdW-DF2": -6.72, "r²SCAN+rVV10 with spin–orbit coupling": -6.86}, "above_the_valence_band_eV": {"HSE06": -0.32, "screened hybrid": 0.03, "r²SCAN+rVV10": -0.54, "rev-vdW-DF2": -0.54, "r²SCAN+rVV10 with spin–orbit coupling": -0.57}, "below_the_conduction_band_eV": {"HSE06": 1.85, "screened hybrid": 2.33, "r²SCAN+rVV10": 1.64, "rev-vdW-DF2": 1.26, "r²SCAN+rVV10 with spin–orbit coupling": 1.65}, "notes_on_the_results": {"caution": ["In HSE06 and the screened hybrid the perfect sheet's own level for trapped holes is deeper than this one or within 0.2 eV of it, so in this step the defect holds them little better, if at all."]}}, {"transition": "(+1/0)", "from_the_vacuum_eV": {"HSE06": -6.62, "screened hybrid": -6.67, "r²SCAN+rVV10": -6.44, "rev-vdW-DF2": -6.05, "r²SCAN+rVV10 with spin–orbit coupling": -6.41}, "above_the_valence_band_eV": {"HSE06": -0.04, "screened hybrid": 0.38, "r²SCAN+rVV10": -0.11, "rev-vdW-DF2": 0.13, "r²SCAN+rVV10 with spin–orbit coupling": -0.12}, "below_the_conduction_band_eV": {"HSE06": 1.56, "screened hybrid": 1.99, "r²SCAN+rVV10": 1.21, "rev-vdW-DF2": 0.59, "r²SCAN+rVV10 with spin–orbit coupling": 1.19}, "notes_on_the_results": {"caution": ["In HSE06 and the screened hybrid the perfect sheet's own level for trapped holes is deeper than this one or within 0.2 eV of it, so in this step the defect holds them little better, if at all."]}}, {"transition": "(0/-1)", "from_the_vacuum_eV": {"HSE06": -5.27, "screened hybrid": -5.3, "r²SCAN+rVV10": -5.34, "rev-vdW-DF2": -5.57, "r²SCAN+rVV10 with spin–orbit coupling": -5.33}, "above_the_valence_band_eV": {"HSE06": 1.31, "screened hybrid": 1.75, "r²SCAN+rVV10": 1.0, "rev-vdW-DF2": 0.61, "r²SCAN+rVV10 with spin–orbit coupling": 0.96}, "below_the_conduction_band_eV": {"HSE06": 0.21, "screened hybrid": 0.61, "r²SCAN+rVV10": 0.1, "rev-vdW-DF2": 0.11, "r²SCAN+rVV10 with spin–orbit coupling": 0.12}}, {"transition": "(-1/-2)", "from_the_vacuum_eV": {"HSE06": -4.6, "screened hybrid": -4.63, "r²SCAN+rVV10": -4.71, "rev-vdW-DF2": -4.97, "r²SCAN+rVV10 with spin–orbit coupling": -4.7}, "above_the_valence_band_eV": {"HSE06": 1.98, "screened hybrid": 2.42, "r²SCAN+rVV10": 1.62, "rev-vdW-DF2": 1.2, "r²SCAN+rVV10 with spin–orbit coupling": 1.59}, "below_the_conduction_band_eV": {"HSE06": -0.45, "screened hybrid": -0.06, "r²SCAN+rVV10": -0.52, "rev-vdW-DF2": -0.49, "r²SCAN+rVV10 with spin–orbit coupling": -0.51}}], "agreement_of_the_methods": "HSE06, r²SCAN+rVV10 and rev-vdW-DF2 agree on the sign of the formation energy from the elements, and span 0.39 eV, or 40% of the largest. HSE06, screened hybrid, r²SCAN+rVV10 and rev-vdW-DF2 agree on its charge at mid-gap. From the vacuum, the 4 functionals' (+2/+1) levels span 0.30 eV, or 20% of HSE06's gap. From the vacuum, the 4 functionals' (+1/0) levels span 0.62 eV, or 41% of HSE06's gap. From the vacuum, the 4 functionals' (0/-1) levels span 0.30 eV, or 20% of HSE06's gap. From the vacuum, the 4 functionals' (-1/-2) levels span 0.37 eV, or 24% of HSE06's gap.", "states": [{"charge": 2, "method": "HSE06", "net_spin_μB": 1, "structure": "One Re lies 0.58 Å along the normal and 0.10 Å sideways from a site of Sn, with 6 Se at 2.24, 2.42 (×2), 2.61 (×2) and 2.80 Å. Around a taken site of Sn, Se–Se has closed from 3.82 to 3.26 Å and Se–Se has closed from 3.82 to 3.30 Å (×2). Of the host's atoms, these have drawn apart: Se–Sn from 2.70 to 3.28 Å and Se–Sn from 2.70 to 3.31 Å. The sheet bends by 0.2 Å across the cell.", "largest_moments_μB": ["Re 0.66", "Se 0.05", "Se 0.05", "Se 0.05"], "Bader_charges_e": ["Re +1.07"], "one_electron_levels_in_the_gap_eV": {"HSE06": ["1.02: up, empty, 64% on Se, 21% on Re, 15% on Sn", "1.11: up, empty, 59% on Se, 32% on Re, 9% on Sn", "0.84: down, empty, 54% on Se, 27% on Re, 19% on Sn", "1.14: down, empty, 61% on Se, 20% on Re, 19% on Sn", "1.33: down, empty, 55% on Se, 35% on Re, 10% on Sn"], "r²SCAN+rVV10 with spin–orbit coupling": ["0.06: filled", "0.41: empty", "0.46: empty", "0.54: empty", "0.72: empty", "0.83: empty"]}, "charge_correction_eV": 2.19, "nearest_atoms": ["Re 0.00 0.00 -0.70", "Se 1.62 -0.85 1.16", "Se -1.63 -0.85 1.15", "Se -0.02 -1.88 -1.93", "Se 0.00 2.03 1.22", "Se 1.84 1.21 -1.68", "Se -1.84 1.22 -1.68", "Sn -1.89 3.48 -0.01", "Sn -3.87 0.09 -0.12", "Sn 3.87 0.09 -0.11", "Sn 1.89 3.48 0.00", "Sn -2.09 -3.29 0.19", "Sn 2.09 -3.30 0.19"]}, {"charge": 1, "method": "HSE06", "net_spin_μB": 2, "structure": "One Re lies 0.42 Å along the normal from a site of Sn, with 6 Se at 2.40 (×2), 2.42 and 2.64 (×3) Å.", "largest_moments_μB": ["Re 1.32", "Se 0.09", "Se 0.08", "Se 0.08", "Se 0.06", "Se 0.06", "Se 0.05"], "Bader_charges_e": ["Re +1.09"], "one_electron_levels_in_the_gap_eV": {"HSE06": ["0.09 (×2): up, filled, 82% on Se, 9% on Sn, 8% on Re", "0.88: up, empty, 60% on Se, 32% on Re, 7% on Sn", "1.05 (×2): down, empty, 55% on Se, 23% on Re, 23% on Sn", "1.43: down, empty, 51% on Se, 37% on Re, 12% on Sn"], "r²SCAN+rVV10 with spin–orbit coupling": ["0.06: filled", "0.11: filled", "0.46: empty", "0.58: empty", "0.66: empty", "0.89: empty"]}, "charge_correction_eV": 0.55, "nearest_atoms": ["Re 0.00 0.00 -0.49", "Se -0.01 1.95 1.29", "Se -1.70 -0.97 1.29", "Se 1.70 -0.97 1.28", "Se -0.01 -2.12 -1.59", "Se 1.84 1.08 -1.60", "Se -1.85 1.07 -1.62", "Sn -1.90 3.37 -0.02", "Sn -3.86 -0.03 -0.03", "Sn 3.86 -0.04 -0.02", "Sn 1.89 3.38 0.01", "Sn 1.97 -3.32 0.00", "Sn -1.99 -3.32 0.02"], "next_states_found": [{"higher_by_eV": {"HSE06": 0.02}, "net_spin_μB": 0, "structure": "One Re lies 0.48 Å along the normal and 0.20 Å sideways from a site of Sn, with 6 Se at 2.23, 2.48 (×2), 2.55 (×2) and 2.84 Å. Around a taken site of Sn, Se–Se has closed from 3.82 to 3.31 Å and Se–Se has closed from 3.82 to 3.33 Å (×2). Of the host's atoms, these have drawn apart: Se–Sn from 2.70 to 3.37 Å (×2)."}]}, {"charge": 0, "method": "HSE06", "net_spin_μB": 3, "structure": "One Re lies on a site of Sn, with 6 Se at 2.56 Å.", "largest_moments_μB": ["Re 2.22", "Se 0.09", "Se 0.09", "Se 0.09", "Se 0.09", "Se 0.09", "Se 0.09"], "Bader_charges_e": ["Re +1.15"], "one_electron_levels_in_the_gap_eV": {"HSE06": ["1.24 (×2): down, empty, 54% on Se, 26% on Sn, 19% on Re"], "r²SCAN+rVV10 with spin–orbit coupling": ["0.73: empty", "0.79: empty"]}, "nearest_atoms": ["Re 0.00 0.00 0.00", "Se 1.80 1.04 -1.48", "Se 0.00 -2.08 -1.48", "Se -1.80 1.04 -1.49", "Se 1.80 -1.04 1.50", "Se -1.80 -1.04 1.49", "Se 0.00 2.08 1.49", "Sn -1.90 3.30 0.00", "Sn 1.91 -3.30 0.01", "Sn 3.81 0.00 0.01", "Sn -1.91 -3.30 0.01", "Sn -3.81 0.00 0.00", "Sn 1.90 3.30 0.01"]}, {"charge": -1, "method": "HSE06", "net_spin_μB": 2, "structure": "One Re lies on a site of Sn, with 6 Se at 2.52 (×2), 2.54 (×3) and 2.56 Å.", "largest_moments_μB": ["Re 1.67", "Se 0.07", "Se 0.06", "Se 0.05", "Se 0.05"], "Bader_charges_e": ["Re +1.05"], "one_electron_levels_in_the_gap_eV": {"HSE06": ["0.05: up, filled, 61% on Se, 32% on Re, 7% on Sn", "0.10: up, filled, 78% on Se, 12% on Re, 10% on Sn", "0.20: up, filled, 67% on Se, 21% on Re, 12% on Sn", "0.78: down, filled, 48% on Se, 32% on Re, 20% on Sn", "1.34: down, empty, 58% on Se, 28% on Sn, 14% on Re"], "r²SCAN+rVV10 with spin–orbit coupling": ["0.12: filled", "0.16: filled", "0.22: filled", "0.63: filled", "0.85: empty"]}, "charge_correction_eV": 0.55, "nearest_atoms": ["Re 0.00 0.00 0.00", "Se 1.80 -1.04 1.43", "Se -1.80 1.05 -1.43", "Se 1.78 1.04 -1.48", "Se -1.79 -1.04 1.48", "Se -0.01 -2.06 -1.50", "Se 0.00 2.06 1.50", "Sn 1.90 3.28 0.03", "Sn -1.90 -3.27 -0.02", "Sn -1.92 3.28 0.06", "Sn 1.92 -3.28 -0.05", "Sn 3.81 -0.01 -0.03", "Sn -3.81 0.02 0.03"], "next_states_found": [{"higher_by_eV": {"HSE06": 0.37}, "net_spin_μB": 0, "structure": "One Re lies 0.25 Å along the normal from a site of Sn, with 6 Se at 2.44 (×3) and 2.57 (×3) Å."}]}, {"charge": -2, "method": "HSE06", "net_spin_μB": 1, "structure": "One Re lies on a site of Sn, with 6 Se at 2.52 Å.", "largest_moments_μB": ["Re 1.17"], "Bader_charges_e": ["Re +0.99"], "one_electron_levels_in_the_gap_eV": {"HSE06": ["0.10: up, filled, 92% on Se, 8% on Sn", "0.30: up, filled, 54% on Se, 38% on Re, 8% on Sn", "0.41 (×2): up, filled, 58% on Se, 28% on Re, 14% on Sn", "0.10: down, filled, 92% on Se, 8% on Sn", "0.92 (×2): down, filled, 50% on Se, 28% on Re, 22% on Sn"], "r²SCAN+rVV10 with spin–orbit coupling": ["0.35 (×2): filled", "0.38: filled", "0.67: filled", "0.73: filled"]}, "charge_correction_eV": 2.19, "nearest_atoms": ["Re 0.00 0.00 -0.01", "Se 1.77 -1.03 1.45", "Se -1.78 -1.03 1.45", "Se 0.00 2.05 1.45", "Se 1.78 1.03 -1.45", "Se 0.00 -2.05 -1.46", "Se -1.78 1.03 -1.46", "Sn -1.90 3.28 0.00", "Sn 1.90 3.28 0.00", "Sn -1.90 -3.28 -0.01", "Sn -3.79 0.00 -0.01", "Sn 1.90 -3.28 0.00", "Sn 3.79 0.00 0.00"]}], "run_times": ["r²SCAN+rVV10 single point in our DFT code (36 atoms): 18 s on 4 vCPUs (AMD EPYC).", "r²SCAN+rVV10 rough relaxations of the search, up to eight in turn, in our DFT code, 17 runs (36 atoms): 50 to 1,473 s each on 4 vCPUs (AMD EPYC 9755).", "relaxations with a learned potential, and not DFT (36 atoms): 2 s on one shared H100.", "r²SCAN+rVV10 single point in our DFT code, 7 runs (108 atoms): 45 to 397 s each on 16 vCPUs (AMD EPYC, AMD EPYC 9755, Intel Xeon Platinum 8488C).", "r²SCAN+rVV10 relaxation in our DFT code, 12 runs (108 atoms): 255 to 877 s each on 16 vCPUs (AMD EPYC 9755, Intel Xeon 6975P-C).", "HSE06 single point in our DFT code (108 atoms): 14 s on one H200.", "HSE06 relaxation in our DFT code, 10 runs (108 atoms): 15 to 32 s each on one H100.", "HSE06 search for a lower electronic state in our DFT code, 6 runs (108 atoms): 35 to 115 s each on one H100.", "r²SCAN+rVV10 search for a lower electronic state in our DFT code, 7 runs (108 atoms): 396 to 3,128 s each on 16 vCPUs (AMD EPYC 9755, Intel Xeon 6975P-C).", "screened hybrid single point in our DFT code (108 atoms): 36 s on one H200.", "screened hybrid single point with a search for a lower electronic state in our DFT code, 5 runs (108 atoms): 108 to 171 s each on one H100.", "rev-vdW-DF2 single point in our DFT code (108 atoms): 47 s on 16 vCPUs (AMD EPYC).", "rev-vdW-DF2 relaxation with a search for a lower electronic state in our DFT code, 5 runs (108 atoms): 339 to 532 s each on 16 vCPUs (AMD EPYC 9755).", "r²SCAN+rVV10 spin–orbit single point in our DFT code (108 atoms): 14 s on one H200.", "r²SCAN+rVV10 spin–orbit single point with a search for a lower electronic state in our DFT code, 5 runs (108 atoms): 37 to 44 s each on one H100."]}